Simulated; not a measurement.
{"property": "adsorption energy", "adsorbate": "InMe3", "adsorbate_name": "trimethylindium", "adsorbate_formula": "C3H9In", "surface": "bare Nb(110)", "series": ["Adsorption of the compounds MMe3 on bare Nb(110), changing the central atom M", "Adsorption of InMe3 on the close-packed faces of bare metals, changing the metal"], "definition": "The energy of the slab with one adsorbate, less those of the relaxed clean slab and the free adsorbate, so that a negative one means binding. It has no zero-point, thermal or spin–orbit term.", "method": "Plane-wave PAW DFT, with a dipole correction and Gaussian smearing of 0.2 eV, extrapolated to none. r²SCAN+rVV10 relaxed the slabs at a cutoff of 570 eV with a Γ-centred 3×3 mesh. rev-vdW-DF2 and vdW-DF2 each relaxed the lowest structure and its references again, with no search of its own (so a looser form may be lower in it) and with the slab scaled to its own lattice, at 510 eV (570 for vdW-DF2). The free adsorbate is in a box, at Γ with 0.01 eV of smearing, relaxed from a conformer that the learned potential OrbMol chose. The DFT code's cutoffs are the middle of a smooth edge, and its single points have its search for lower electronic states. The slab's runs have no spin.", "slab": "The slab was cut from the bulk crystal, with 4 atomic layers. The lowest 2 are held at the bulk's places. Its cell has 64 Nb, and one adsorbate on one side, which is 0.81 per nm².", "search": "The learned potential PET-MAD with D3 and another learned potential proposed poses from 240 starts and 48 further moves. DFT took a few steps in 12 trials, and went on to relax 6. The search was for the whole molecule, and didn't look for its reactions, whose products may lie much lower. Starts were put in contact, so a barrier may lie between the gas and a structure here.", "known_errors": "Against 16 measured energies of NH₃ and small organic molecules on Cu, Ag, Au and Pt, r²SCAN+rVV10 failed our check. It missed them by 0.22 eV on average (31% of their mean), always binding too strongly, and changes between like cases by 0.22 eV (42%). The other methods' errors in the energies were 11% in rev-vdW-DF2, 34% in vdW-DF2 and 55% in RPBE (4 cases). None of those adsorbates had In. Against the RPA on its own structures, on Cu, Ru, Mo and TiN, r²SCAN+rVV10 bound molecules more strongly by 0.42 eV on average (44%, in 38 cases), and atoms and radicals by 0.45 eV (12%, in 17). rev-vdW-DF2 did so by 21% and 13%. In 70 random cases, two searches that were at least as thorough as this one differed by over 0.05 eV in five (by up to 1.2 eV, or about 50%), and in a sixth only one of them found a minimum with the molecule whole. So a lower structure is missed in a few per cent or more. In 25 cases, 1.3 to 2 times the area moved the energy by 0.02 eV on average (1%), and 0.19 at most. On ten metallic faces two more held layers moved CO's and O's energies by 0.06 eV on average (2%), and by 0.13 at most.", "adsorption_energy_eV": {"r²SCAN+rVV10": -2.33, "rev-vdW-DF2": -1.93, "vdW-DF2": null}, "why_null": {"vdW-DF2": "It didn't keep this form in that functional. It is split into CH3In (bonded to the surface's Nb) and 2 × CH3 (bonded to the surface's Nb). Within the adsorbate 2 In–C bonds opened."}, "agreement": "The 2 functionals agree on the sign. They span 0.40 eV, or 17% of r²SCAN+rVV10's value.", "lower_product_from_another_start": {"about": "So in r²SCAN+rVV10 the whole adsorbate is at best metastable. The barrier to this wasn't calculated and may be high, and other products may lie lower.", "binding": "It is split into CH3In (bonded to the surface's Nb) and 2 × CH3 (bonded to the surface's Nb). Within the adsorbate 2 In–C bonds opened.", "energy_from_the_same_zero_eV": {"r²SCAN+rVV10": -4.51, "rev-vdW-DF2": -4.01, "vdW-DF2": -2.92}}, "log10_of_the_desorption_rate_per_s": {"about": "Only an estimate, which takes the binding energy for the barrier. Its prefactor of 1e16 per second is assumed, and could be off by two or three powers of ten. Each 0.1 eV of error in the energy is about another, and r²SCAN+rVV10 mostly binds too strongly, so the true rate is probably higher, and may lie outside the range. A reaction may come first.", "150 °C": {"r²SCAN+rVV10": -12, "range_over_the_functionals": [-12, -7]}, "300 °C": {"r²SCAN+rVV10": -4, "range_over_the_functionals": [-4, -1]}}, "in_r²SCAN+rVV10": {"geometry": {"about": "A bond here is a distance within 0.4 Å of the sum of two covalent radii, or 0.3 Å with H.", "binding": "Its In is bonded to 3 Nb of the surface; 2 of its C are each bonded to 1 Nb of the surface; 2 of its H are each bonded to 1 Nb of the surface.", "bonds_to_the_surface": {"adsorbate In (which had bonds to 3 C) to surface Nb": {"ang": [2.89, 2.95, 3.0], "bond_index_ICOBI": [0.42, 0.24, 0.23]}, "adsorbate C (which had bonds to 3 H and 1 In) to surface Nb": {"ang": [2.31, 2.32], "bond_index_ICOBI": [0.46, 0.46]}, "adsorbate H (which had bonds to 1 C) to surface Nb": {"ang": [2.16, 2.19], "bond_index_ICOBI": [0.07, 0.06]}}, "height_of_its_lowest_In_over_the_outermost_Nb_ang": 2.46, "its_most_changed_bonds_free_and_adsorbed_ang": {"In–C": [[2.169, 2.471], [2.169, 2.453], [2.169, 2.154]], "C–H": [[1.092, 1.142], [1.092, 1.135], [1.089, 1.093], [1.091, 1.094]]}, "angles_free_and_adsorbed_deg": {"at its bonded In": [[119.3, 120.0, 120.7], [90.8, 98.4, 98.8]]}, "largest_move_in_the_slab_but_for_H_ang": {"Nb": 0.33}, "shortest_distance_to_its_periodic_images_ang": 6.3}, "parts_of_the_energy_eV": {"straining_the_slab": 0.57, "straining_the_adsorbate": 2.53, "between_its_periodic_images_without_the_slab": -0.01, "joining_the_two_in_those_shapes": -5.42}, "rVV10's_term_within_the_whole_eV": -0.51, "bader_charges_e": {"net_on_the_adsorbate's_atoms": -0.86, "at_its_closest_bonds_before_and_after": {"adsorbate C (which had bonds to 3 H and 1 In)": [-0.38, -0.53], "adsorbate In (which had bonds to 3 C)": [1.23, 0.6], "adsorbate H (which had bonds to 1 C)": [-0.01, -0.08], "surface Nb": [-0.11, -0.04]}}, "dipole_of_the_free_adsorbate_debye": 0.01, "work_function_clean_and_covered_eV": [4.67, 4.2], "d_band_centre_of_the_clean_site_from_the_fermi_level_eV": {"Nb": 0.98}, "structure": {"about": "In Å, from the slab's nearest atom, with z along the outward normal.", "cell_ang": [[11.411, 0.0, 0.0], [-3.804, 10.758, 0.0], [0.0, 0.0, 28.0]], "adsorbate": ["In -1.84 0.90 2.20", "C -0.95 3.19 2.30", "H -0.87 4.14 1.70", "H 0.02 3.10 2.80", "H -1.70 3.42 3.06", "C -2.35 0.65 4.27", "H -3.23 1.25 4.51", "H -1.52 0.97 4.90", "H -2.57 -0.40 4.47", "C 0.45 -0.03 2.28", "H 1.27 -0.54 1.67", "H 0.95 0.78 2.81", "H 0.16 -0.80 2.99"], "nearest_atoms_of_the_slab": ["Nb 0.00 0.00 0.00", "Nb -0.98 2.73 0.04", "Nb -1.95 5.44 -0.32", "Nb 2.98 -0.04 -0.28", "Nb -2.87 0.01 -0.35", "Nb 0.99 -2.70 -0.31", "Nb 0.98 5.42 -0.36", "Nb -3.83 2.73 -0.25", "Nb 1.88 2.72 -0.38", "Nb 3.89 -2.71 -0.29"]}}, "as_the_other_functionals_relaxed_it": {"rev-vdW-DF2": {"lattice_longer_by_percent": 0.0, "bond_from_its_In_to_Nb_ang": 2.89}}, "orbital_levels_from_the_vacuum_eV": {"about": "An empty level within 1.2 eV of the vacuum is left out.", "r²SCAN+rVV10": {"free_adsorbate": {"highest_filled": -6.04, "lowest_empty": -1.29}}}, "runs_below": "They are those on the slab with its adsorbate, and any that ran out of memory. The references' had like inputs, and are left out with their warnings. The first steps were stopped after six on purpose, which the DFT code can call a failure.", "run_times": ["relaxations with a learned potential, and not DFT (77 atoms): 32 s on one shared H100.", "search for poses with the learned potential PET-MAD-S 1.6.0 and D3 (77 atoms): 616 s on 16 vCPUs (AMD EPYC).", "r²SCAN+rVV10 first steps from several poses in the DFT code, 4 runs (77 atoms): 794 to 4,433 s each on 8 vCPUs (AMD EPYC, Intel Xeon).", "r²SCAN+rVV10 relaxation, 6 runs (77 atoms): 167 to 3,068 s each on 8 vCPUs (AMD EPYC, Intel Xeon).", "r²SCAN+rVV10 single point, 2 runs (77 atoms): 557 to 869 s each on 16 vCPUs (Intel Xeon).", "rev-vdW-DF2 relaxation, 2 runs (77 atoms): 750 to 979 s each on 8 vCPUs (AMD EPYC).", "rev-vdW-DF2 single point, 2 runs (77 atoms): 61 to 73 s each on 16 vCPUs (AMD EPYC).", "run in the DFT code that needed more memory, 2 runs: 140 to 361 s each on 8 vCPUs (AMD EPYC, Intel Xeon).", "vdW-DF2 relaxation, 2 runs (77 atoms): 1,147 to 3,695 s each on 16 vCPUs (Intel Xeon).", "vdW-DF2 single point, 2 runs (77 atoms): 203 to 309 s each on 16 vCPUs (Intel Xeon)."]}